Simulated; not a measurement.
{"formula": "Na3GdBr6", "space_group": "P2_1/c", "property": "lattice thermal conductivity", "of": {"temperature_K": 300}, "method": {"name": "the phonons' Boltzmann equation with three-phonon, four-phonon and isotope scattering but none by spins, and wave-like tunnelling between branches, on forces from r²SCAN+rVV10", "program": "The DFT code, phono3py 4.13 and FourPhonon 1.3, with our own scripts for the force constants", "known_error": "In our tests near 300 K, some in PBEsol, crystals that were too anharmonic for this method or had imaginary modes came out at 0.3 to 4 times the measured value."}, "notes": ["The crystal is taken as perfectly ordered, and any mixing of its elements on one kind of site, as in a solid solution, would usually lower the conductivity, and greatly if their masses differ widely.", "The forces are those of the ferromagnetic state that was calculated, at 0 K. Heat that the spins carry is left out, and so is their scattering of phonons. That scattering would lower the lattice's part, above all where the spins are disordered. In our test at 300 K, MnF₂, MnO and MnTe, and NiO and Fe₂O₃ with a U, came out at 0.7 to 1.4 times their measured conductivities, but Cr₂O₃ at 3.4 times.", "An element's sites are numbered in the order in which the structure lists them.", "Wavevectors q are in the reciprocal axes of the conventional cell.", "The remaining notes are on the crystal's structure and ground state.", "The gap of a halide in r²SCAN+rVV10 is typically 25 to 35% too narrow, by our tests.", "r²SCAN+rVV10 can choose the wrong magnetic order, or give one to a crystal that really has none."], "caution": "Some of these results are doubtful; see the notes after them.", "structure": {"cell": {"a": 7.068, "b": 7.68, "c": 12.685, "beta": 122.8}, "sites": [["Na", "2a", 0, 0, 0], ["Na", "4e", 0.2037, 0.0966, 0.7426], ["Gd", "2d", 0.5, 0, 0.5], ["Br", "4e", 0.1029, 0.1793, 0.4282], ["Br", "4e", 0.2555, 0.6862, 0.4219], ["Br", "4e", 0.4072, 0.0593, 0.2558]], "relaxed_in": "r²SCAN+rVV10", "starting_structure": "a calculated one from the Materials Project"}, "values": {"conductivity_W_per_m_K": null}, "ground_state": {"method": "r²SCAN+rVV10", "program": "dft", "energy_above_hull_meV_per_atom": 19, "magnetic_order": "ferromagnetic", "kind_of_order_is_decided_in_this_method": false}, "notes_on_the_results": {"notes": ["The conductivity isn't settled, since at 300 K the calculated widths of its phonons are on average 21.0% of their frequencies, counting none as over 100%, and we trust this perturbation theory only up to 8%. Without four-phonon scattering, whose calculated rates are unsure once they are so high, the mean width would be 12.3%. The fitted force constants give no imaginary phonon.", "The solution itself came to 0.32 W/(m K), as a mean over directions. That and the figures below may be far off, and count as no values. In our tests, crystals that were too anharmonic mostly came out at 0.4 to 0.9 times their measured conductivities, but CuI at 4 times. The force constants were fitted to the forces in 70 randomly displaced supercells, with Born charges found by perturbation theory with PBEsol, on the crystal as relaxed in that.", "By direction, the solution came to 0.29 W/(m K) along a, 0.33 along b and 0.33 along c, and its principal values are 0.29, 0.33 and 0.35. The lowest lies 2° from a.", "The heat capacity is 1.40 MJ/(m³ K). In displacements as large as classical thermal motion's, the cubic forces are 28% of the harmonic ones. The strongest bonds set that figure, which says little of a loosely held atom. Over all the modes, most of which carry little heat, the phonons' widths are on average 21.0% of their frequencies, and would be 12.3% without four-phonon scattering. Four-phonon collisions make 34% of the scattering of those that carry the heat.", "Half of the heat is carried by phonons below 25 cm⁻¹, and nine tenths below 171, in a spectrum that reaches 221. Half is carried by free paths of over 1.1 nm, in modes that hold 1.3% of the heat capacity. Half is carried by phonons that are faster than 1.2 km/s, and half by those that live longer than 1.1 ps. These medians follow whichever modes still carry the heat, so more scattering can raise them.", "By frequency, in steps of 20 cm⁻¹ from zero, the shares of the heat are 40, 21, 8, 8, 4, 1, 2, 3, 6 and 6%, with 2% above 200. By branch, counted from the lowest at each wavevector, the first 6 carry 23, 19, 10, 3, 3 and 2%, and the other 54 together 40%.", "These are the 8 modes with the largest shares of the heat on this mesh of 315 wavevectors, each with its number of equivalent wavevectors, its frequency, speed and lifetime, and their joint share: branch 1 at q = (0, 0, 1/5), ×2, 8 cm⁻¹, 1.4 km/s, 32 ps, 5.5%; branch 3 at q = (0, 1/7, 0), ×2, 20 cm⁻¹, 3.1 km/s, 3.5 ps, 3.0%; branch 3 at q = (0, 0, 1/5), ×2, 18 cm⁻¹, 2.7 km/s, 4.7 ps, 2.9%; branch 1 at q = (1/9, 0, −1/5), ×2, 8 cm⁻¹, 1.4 km/s, 17 ps, 2.8%; branch 2 at q = (1/9, 1/7, −1/5), ×4, 13 cm⁻¹, 1.5 km/s, 7.6 ps, 2.4%; branch 2 at q = (0, 1/7, 1/5), ×4, 15 cm⁻¹, 1.5 km/s, 6.6 ps, 2.3%; branch 2 at q = (1/9, 1/7, 0), ×4, 14 cm⁻¹, 1.6 km/s, 5.3 ps, 2.0%; branch 2 at q = (0, 1/7, 0), ×2, 11 cm⁻¹, 1.7 km/s, 7.3 ps, 1.9%. The modes nearest Γ also stand for the longer waves that the mesh misses, so their shares, and those of the lowest frequencies, depend on the mesh. The four-phonon rates are sampled at random, so the lifetime and share of a mode that is scattered mostly that way can be far off.", "It would be 20% higher without four-phonon scattering, the same with one isotope of each element, and the same by relaxation times, which treat every collision as resisting the flow. Tunnelling between modes gives 70% of it, or 0.23 W/(m K), which is left out of the shares of the heat above. Our own correction for the longest sound waves, which phono3py's mesh samples poorly, gives 4% of the conductivity. In grains of 100 nm, whose walls scatter every phonon, it is 0.32 W/(m K), or 100% as much. That includes 0.23 W/(m K) of tunnelling, which was calculated again with the walls' scattering added to the modes' widths. Of the heat in those grains, tunnelling aside, half is carried below 28 cm⁻¹ and nine tenths below 174, and the lowest three branches carry 49%. With tunnelling, the conductivity within such a grain is 0.29 W/(m K) along a, 0.33 along b and 0.32 along c. Tunnelling isn't calculated again for the mean values without four-phonon scattering and with one isotope of each element, but is held at 0.23 W/(m K).", "By the fitted force constants, the lowest optical mode at Γ is 18 cm⁻¹, with 73% of its kinetic energy on Br (40% on Br1 and 33% on Br2), 15% on Gd and 11% on Na; and the lowest mode of the waves that double the cell, at q = (0, 0, 1/2), is 20 cm⁻¹, moving the atoms mostly along a, with 70% of its kinetic energy on Br (30% on Br1 and 21% on Br2) and 22% on Gd. Under 40 cm⁻¹ the fit can be off by tens of cm⁻¹, and can hide a weak instability. A mode can be low because its atoms are heavy, so these shares needn't show which atom is held most loosely.", "At 300 K its phonons are strongly damped. Heat then also shifts their frequencies, which is left out, and can change the value by a third or more.", "A separate calculation of its harmonic spectrum, by frozen waves, found no imaginary mode at its own wavevectors.", "The remaining notes are on the crystal's structure and ground state.", "The magnetic order is undecided, since the lowest states are too close to rank with confidence. The spins lie 7.1 Å or more apart and hardly couple, so they would be paramagnetic at all but the lowest temperatures.", "The gap depends on the order: in r²SCAN+rVV10 and on the same k-points, another state, with opposed spins and no net moment, has a gap that is 0.05 eV wider."]}, "run_times": {"this_property": ["Drawing of randomly displaced supercells: 1 s on 4 vCPUs (AMD EPYC).", "r²SCAN+rVV10 single point, 74 runs (spin-polarised): from 12 s (100 atoms, 1 k-point) to 75 s (100 atoms, 6 k-points) on 16 vCPUs, summing to 35 min.", "PBEsol single point (20 atoms, 24 k-points, spin-polarised): 22 s on 4 vCPUs (AMD EPYC).", "PBEsol single point (20 atoms, 72 k-points, spin-polarised): 14 s on 16 vCPUs (AMD EPYC).", "PBEsol relaxation (20 atoms, 24 k-points, spin-polarised, 5 steps): 11 s on 16 vCPUs (AMD EPYC).", "PBEsol single point with band energies, 2 runs (20 atoms, 72 k-points, spin-polarised): 18 s (bands at 25 k-points) and 29 s (bands at 54 k-points) on 16 vCPUs (AMD EPYC).", "PBEsol DFPT permittivity and Born charges with their ground state (20 atoms, 24 k-points, further k-points of its own for the field's response, spin-polarised): 74 s on 16 vCPUs (AMD EPYC).", "phono3py and FourPhonon, phonon Boltzmann transport with three-phonon scattering and randomly sampled four-phonon processes, after a fit of force constants to given forces (20 atoms, 315 three-phonon q-points): 6.2 min on 16 vCPUs (AMD EPYC).", "Together these used 12 vCPU-hours."]}}